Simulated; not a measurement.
{"formula": "Mg7NiO8", "space_group": "P4/mmm", "property": "a calculation that gave no result", "of": {"calculation": "a search for hops in a learned potential", "settings": {"ion": "O", "by": "interstitial"}}, "method": {"name": "a search for hops in a learned potential, for the crystal as relaxed in r²SCAN+U (U = 2.4 eV on Ni)", "program": "UPET 0.3.1, and the DFT code"}, "notes": ["The remaining notes are on the crystal's structure and ground state.", "In our tests on oxides of divalent Mn or Ni, the gap in r²SCAN with a U was mostly too narrow, by up to 1.8 eV.", "r²SCAN+U can choose the wrong magnetic order, or give one to a crystal that really has none."], "structure": {"cell": {"a": 4.203, "c": 8.399}, "sites": [["Mg", "1a", 0, 0, 0], ["Mg", "1b", 0, 0, 0.5], ["Mg", "1c", 0.5, 0.5, 0], ["Mg", "4i", 0, 0.5, 0.2513], ["Ni", "1d", 0.5, 0.5, 0.5], ["O", "2e", 0, 0.5, 0.5], ["O", "2f", 0, 0.5, 0], ["O", "2g", 0, 0, 0.2508], ["O", "2h", 0.5, 0.5, 0.2491]], "relaxed_in": "r²SCAN+U (U = 2.4 eV on Ni)", "starting_structure": "a calculated one, made by putting other elements into a structure from the Materials Project or the Crystallography Open Database and relaxing it with the learned potential PET-OMat"}, "ground_state": {"method": "r²SCAN+U", "program": "dft", "energy_above_hull_meV_per_atom": 1, "magnetic_order": "antiferromagnetic"}, "notes_on_the_results": {"notes": ["No barrier is given for interstitial O, since the learned potential PET-OMat lets the extra O bond to another, as a neutral atom would and an ion wouldn't, so it may have missed the ion's own hops. So DFT had no sound path to calculate. The search ran in the learned potential PET-OMat, in a supercell of 64 atoms that repeats every 8.4 Å, with the crystal's lattice held. The interstitial and its saddles were then relaxed again in a cell of 320 atoms (15.7 Å), whose energies are given. The potential has no notion of charge. The interstitial can rest in several forms. Form A is at (0.10, 0.41, 0.45), with 1 Ni at 1.88 Å, 2 Mg at 1.93 Å and 1 O at 1.42 Å. Form B, which is 0.05 eV higher, is at (0.41, 0.41, 0.30), with 1 Ni at 1.89 Å, 2 Mg at 1.93 Å and 1 O at 1.42 Å. Form C, which is 0.05 eV higher, is at (0.40, 0.40, 0.20), with 3 Mg at 1.92 Å and 1 O at 1.42 Å. Form D, which is 0.07 eV higher, is at (0.10, 0.41, 0.05), with 3 Mg at 1.92 Å and 1 O at 1.43 Å. Energies are counted from the interstitial's lowest form. The interstitial's lowest hops are one from form A to form A, of 0.71 Å along ⟨221⟩, with its saddle at 0.24 eV; another from form A to form A, of 0.71 Å along ⟨221⟩, at 0.26 eV; one from form D to form D, of 0.71 Å along ⟨221⟩, at 0.27 eV; one from form B to form C, of 0.72 Å, at 0.29 eV; another from form D to form D, of 0.71 Å along ⟨221⟩, at 0.30 eV. Of 40 candidate hops, 37 were followed to a saddle, and 20 of those proved to be several hops in a row. As the potential relaxes them, without DFT, the hops that it followed to a saddle cross the crystal in the ab plane at 1.13 eV. That figure doesn't count as a value. Every barrier, place, length and energy here, but the perfect crystal's, comes from structures that the learned potential relaxed and DFT didn't. In the supercell the potential has 1.12 eV for the saddle that limits its own easiest path, and on the same structures, with no atom moved, a second potential, MACE-MPA-0, has 0.83 eV."]}, "run_times": {"this_calculation": ["The learned potential PET-OMat, relaxations and nudged elastic bands for an interstitial's hops, then single points of the smaller cell in MACE-MPA-0 (65 atoms, at least 37 paths, minima and saddles relaxed again with 321 atoms): 86 min on 16 vCPUs (AMD EPYC)."]}}